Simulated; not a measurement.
{"formula": "Ce2CS", "space_group": "R-3m", "property": "relaxed structure and formation energy", "method": {"name": "r²SCAN", "program": "dft", "known_error": "On compounds other than oxides and halides in our tests, it missed measured formation enthalpies by 0.06 eV per atom and volumes by 1.6% on average. Its competing phases and elements may have used any of our builds. Put on one zero, their energies agreed within 0.13 meV per atom in nine of ten, but about one magnetic run in fifty ended in another state."}, "notes": ["A learned potential took the relaxation's first steps, and DFT finished it. No distortion of lower symmetry was looked for, except any that an order of spins or orbitals brings, so the crystal may be unstable against one.", "The hull is built from a list of measured and predicted phases of these elements, in the same method. Most of those were relaxed by a learned potential and then loosely by DFT, which in a few left the potential's cell as it was.", "The states at the Fermi level are averaged over about 0.1 eV.", "Our list of phases has no other structure of this formula, so none was compared.", "r²SCAN leaves the 4f electron of trivalent Ce at the Fermi level, which can make an insulator a metal. A partly filled 4f shell has several states in r²SCAN, and a calculation can end in one that is up to 0.1 eV per atom above the lowest.", "r²SCAN can give a metal moments that are too large, or that the real one lacks, and can choose the wrong order.", "The moment on Ce is the spin alone, without the orbital moment, which opposes the spin and is usually larger."], "caution": "Some of these results are doubtful; see the notes after them.", "structure": {"cell": {"a": 3.861, "c": 19.819}, "sites": [["Ce", "6c", 0, 0, 0.2621], ["C", "3a", 0, 0, 0], ["S", "3b", 0, 0, 0.5]], "relaxed_in": "r²SCAN", "before_relaxation": {"source": "a calculated one, made by putting other elements into a structure from the Materials Project or the Crystallography Open Database and relaxing it with the learned potential PET-OMat", "space_group": "R-3m", "cell": {"a": 3.811, "c": 19.384}, "sites": [["Ce", "6c", 0, 0, 0.2609], ["C", "3a", 0, 0, 0], ["S", "3b", 0, 0, 0.5]]}}, "values": {"formation_energy_eV_per_atom": -1.347, "energy_above_hull_meV_per_atom": 0, "cohesive_energy_eV_per_atom": 5.98, "band_gap_eV": 0.0, "states_at_fermi_level_per_eV_per_atom": 1.09, "unenhanced_sommerfeld_coefficient_mJ_per_K2_per_mol_of_atoms": 2.58, "density_g_per_cm3": 6.32, "volume_Å3_per_atom": 21.32, "magnetic_order": "antiferromagnetic", "kind_of_order_is_decided_in_this_method": false, "net_moment_μB_per_formula_unit": 0.0, "dimensions_of_bonding": 3, "is_polar": false, "nearest_neighbours_Å": {"Ce–C": 2.64, "Ce–S": 2.92}, "neighbours": {"Ce": "3 C at 2.64 Å, 3 S at 2.92 Å and 9 Ce (3 at 3.60 and 6 at 3.86 Å) [CeC₃S₃ octahedron, angles 83 to 94°]", "C": "6 Ce at 2.64 Å", "S": "6 Ce at 2.92 Å"}, "lowest_mixture_of_other_formulas": [{"formula": "Ce4CS3", "space_group": "P2/c", "share_of_atoms": 0.667, "formation_energy_eV_per_atom": -1.858, "structure_is_from": "Alexandria"}, {"formula": "Ce2C3", "space_group": "I-43d", "share_of_atoms": 0.208, "formation_energy_eV_per_atom": -0.37, "structure_is_from": "the Materials Project"}, {"formula": "Ce2C", "space_group": "R-3m", "share_of_atoms": 0.125, "formation_energy_eV_per_atom": -0.234, "structure_is_by_analogy": true}], "energy_above_that_mixture_meV_per_atom": -2}, "notes_on_the_results": {"notes": ["Through its 3 C and 3 S, Ce shares edges with 12 Ce, and corners with 6 Ce (Ce–C/S–Ce 180°).", "The formation energy is relative to fcc Ce, graphite and orthorhombic S₈.", "The relaxed crystal is itself among the listed phases, one built by analogy with a form of U₂CS.", "The magnetic order is undecided, since the lowest states are too close to rank with confidence."]}, "run_times": {"relaxation_and_ground_state": ["r²SCAN single point, 10 runs: from 3 s (4 atoms, 108 k-points, spin-polarised) to 12 s (8 atoms, 200 k-points, spin-polarised, light settings) on 4 vCPUs (AMD EPYC), summing to 73 s.", "r²SCAN single point (8 atoms, 1,568 k-points, spin-polarised): 49 s on 16 vCPUs (Intel Xeon).", "r²SCAN relaxation (4 atoms, 500 k-points, spin-polarised, 6 steps): 14 s on 4 vCPUs (AMD EPYC).", "r²SCAN relaxation, 2 runs (4 atoms, spin-polarised, 5 steps): 13 s (3,136 k-points) and 32 s (2,916 k-points) on 16 vCPUs (Intel Xeon).", "r²SCAN single point with band energies (8 atoms, 1,568 k-points, bands at 160 k-points, spin-polarised): 45 s on 16 vCPUs (Intel Xeon).", "Together these used 43 vCPU-minutes."]}}